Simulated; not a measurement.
{"formula": "Ru2WGa", "space_group": "Fm-3m", "property": "plasma frequency and Fermi velocity", "method": {"name": "r²SCAN", "program": "The DFT code and BoltzTraP2 26.3.1", "known_error": "In our tests on 28 metals, its plasma frequencies missed the measured ones by 13% in the median and were mostly too high, most of all in the magnets Fe and FeSn, at 1.7 and 2.6 times the measured."}, "notes": ["BoltzTraP2 interpolated the bands from 120 irreducible k-points. The sums over the Fermi surface are at 300 K, without spin–orbit coupling. The plasma frequency is Drude's, unscreened. All electrons are taken to have one mean free path λ, which isn't calculated. Correlations that make electrons heavier are left out.", "These are the figures of the magnetic order that is given, and can change much with that order."], "caution": "The crystal's structure or ground state is in some doubt; see the notes after the results.", "values": {"plasma_frequency_eV": 3.82, "rms_fermi_velocity_1e5_m_per_s": 2.83, "resistivity_times_mean_free_path_1e-16_ohm_m2": 10.9, "spin_polarisation_of_current_percent": 31}, "structure": {"cell": {"a": 6.104}, "sites": [["Ru", "8c", 0.25, 0.25, 0.25], ["W", "4a", 0, 0, 0], ["Ga", "4b", 0.5, 0.5, 0.5]], "relaxed_in": "r²SCAN", "starting_structure": "a calculated one from the Alexandria database"}, "ground_state": {"method": "r²SCAN", "program": "dft", "energy_above_hull_meV_per_atom": 83, "magnetic_order": "ferromagnetic", "kind_of_order_is_decided_in_this_method": false}, "notes_on_the_results": {"notes": ["The mean plasma frequency is 3.09 eV for the majority spin and 2.24 eV for the minority spin, which add in squares. In these sums the two spins have 0.87 and 0.12 states per eV and atom, with root-mean-square velocities of 2.44 and 4.88 × 10⁵ m/s. With one relaxation time, the current's spin polarisation is 31%, in favour of the majority spin.", "The remaining notes are on the crystal's structure and ground state.", "The magnetic order is undecided, since the lowest states are too close to rank with confidence. DFT often gives a metal weak moments that the real one lacks, so this one's may not be real."]}, "run_times": {"this_property": ["r²SCAN single point with band energies, 3 runs (4 atoms, 16×16×16 k-mesh, spin-polarised): from 23 s (bands at 120 k-points) to 34 s (bands at 320 k-points) on 4 vCPUs (Intel Xeon), summing to 81 s.", "BoltzTraP2, band interpolation and Boltzmann transport, 2 runs (4 atoms, 12 bands): 9 s (56 irreducible k-points) and 16 s (120 irreducible k-points) on 4 vCPUs (AMD EPYC).", "Together these used 7.1 vCPU-minutes."]}}